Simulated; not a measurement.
{"formula": "AcMgSnBr", "space_group": "R-3m", "property": "refractive index and optical absorption", "method": {"name": "r²SCAN+rVV10 by independent particles, moved to HSE06's gap, without excitons, local fields, phonons or spin–orbit coupling", "program": "dft", "known_error": "In our tests on 54 crystals with direct gaps over 1.2 eV, it missed the refractive index measured below the gap by 3% on average, while Abbe numbers were about a quarter too high, and absorption near the edge was often only half the measured."}, "notes": ["The onsets share the error of HSE06's gap. In our tests on 150 semiconductors to which it gave 1 to 4 eV, HSE06 missed the measured gap by 0.3 eV on average, and was up to about 1 eV too narrow in ionic ones.", "Coordinates of k are in the reciprocal axes of the conventional cell.", "The remaining notes are on the crystal's structure and ground state.", "With spin–orbit coupling a gap in r²SCAN+rVV10 is usually too narrow, so it needn't be nearer the real one than the gap without."], "caution": "The crystal's structure or ground state is in some doubt; see the notes after the results.", "structure": {"cell": {"a": 4.827, "c": 38.738}, "sites": [["Ac", "6c", 0, 0, 0.0965], ["Mg", "6c", 0, 0, 0.3078], ["Sn", "6c", 0, 0, 0.3834], ["Br", "6c", 0, 0, 0.1953]], "relaxed_in": "r²SCAN+rVV10", "starting_structure": "a calculated one from the Alexandria database"}, "values": {"refractive_index_at_long_wavelengths": 3.29, "electronic_permittivity": 10.8, "refractive_index_at_589_nm": 4.64, "refractive_index_at_589_nm_by_polarisation": {"across c": 4.8, "along c": 4.32}, "birefringence_at_long_wavelengths": 0.211, "birefringence_at_589_nm": 0.474, "abbe_number": null, "onset_of_direct_absorption_at_1_per_μm_eV": 1.4, "onset_above_band_gap_eV": 0.39, "onset_of_direct_absorption_at_10_per_μm_eV": 1.79, "direct_absorption_at_589_nm_per_μm": 23, "efficiency_of_an_ideal_solar_cell_0.5_μm_thick_by_direct_absorption_percent": 21.4}, "ground_state": {"method": "r²SCAN+rVV10", "program": "dft", "energy_above_hull_meV_per_atom": 50, "magnetic_order": "none"}, "notes_on_the_results": {"notes": ["Every transition is moved up by 0.22 eV, which makes the least direct gap 1.40 eV, as in HSE06. The band gap in HSE06 is 1.01 eV, and without phonons nothing is absorbed between the two.", "The transition across r²SCAN+rVV10's least direct gap, at the zone-boundary point k = (0.5, 0, 0.5), is weak: its Kane energy 2|p|²/m is 0.99 eV, as a mean over polarisations (1.5 across c and 0.00 along c). The first transition at that point whose mean Kane energy is 1 eV or more lies 0.36 eV higher.", "Some polarisation reaches 1 per μm at 1.40 eV, and at 1.73 eV all of them do, a spread of 0.33 eV. By axis, it is first reached at 1.40 eV across c and 1.73 eV along c.", "Up to 8 eV, the mean ε₂, smoothed by 0.1 eV, has peaks of 17 at 2.4 eV and 12 at 3.9 eV.", "Light of 589 nm lies above the direct gap, so the index there is the real part of a complex one, which we haven't tested and which can change fast with the wavelength. The mean index doesn't rise from 656 nm to 486, where it is 4.43 and 3.14, so it has no Abbe number.", "Sunlight (AM1.5G) offers 47.4 mA/cm² above the band gap of 1.01 eV, of which a film 500 nm thick on a mirror, with no reflection at its front, absorbs 32.6 by direct transitions. With only the radiative loss of a perfect absorber with that gap, a film's efficiency would be 21.4%. With so indirect a gap a real film also absorbs with a phonon's help, as silicon does, and could be far more efficient.", "Spin–orbit coupling, which is left out, narrows the band gap by 0.12 eV, but hardly changes the least direct one.", "The remaining notes are on the crystal's structure and ground state.", "The crystal's strongest bonds, judged by their lengths, formed layers before its relaxation, and now form a three-dimensional network.", "At its size, the gap in r²SCAN+rVV10 is typically 20 to 40% too narrow, by our tests, and can be under half the real one."]}, "run_times": {"this_property": ["HSE06 single point with band energies (8 atoms, 100 k-points, bands at 2 k-points): 31 s on 32 vCPUs (Intel Xeon).", "r²SCAN+rVV10 single point with independent-particle optics, 2 runs (8 atoms, 128 k-points): 51 s (1 k-point for the optics, 38 empty bands) and 17 min (70 empty bands, k·p interpolation between the k-points) on 4 vCPUs (Intel Xeon).", "Together these used 88 vCPU-minutes."]}}